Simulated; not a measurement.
{"formula": "ScCrN2", "space_group": "R-3m", "property": "magnetic ordering temperature, exchange couplings and magnons", "method": {"name": "r²SCAN linear response, with a classical Monte Carlo", "program": "The DFT code and UppASD 6.0.2"}, "notes": ["These values belong to the calculated collinear order, which may well not be the real one, and another order would have others.", "The spins are turned slightly, with all the electrons free to relax, and the energy is mapped on E = −Σ J e·e over pairs of unit vectors, so a positive J favours parallel spins.", "The model leaves out anisotropy, which can hold a collinear order against a small gain.", "The Curie–Weiss temperature is much rougher than an ordering temperature, and can have the wrong sign where couplings compete.", "A coupling's neighbours are the number of such pairs that an atom of its first site has, on average.", "With the same couplings, quantum spins S would have mean-field and Curie–Weiss temperatures (S + 1)/S times as large as these classical ones.", "The remaining notes are on the crystal's structure and ground state.", "r²SCAN can choose the wrong magnetic order, or give one to a crystal that really has none."], "caution": "Some of these results are doubtful; see the notes after them.", "values": {"neel_temperature_K": null, "mean_field_temperature_K": null, "curie_weiss_temperature_K": -542, "model_keeps_the_order": false, "magnon_bandwidth_meV": null, "mean_spins_with_what_they_induce_μB": {"Cr": 2.73}, "chief_couplings": [{"pair": "Cr–Cr", "distance_Å": 3.06, "neighbours": 4, "spins": "opposed", "J_meV": -26.0}, {"pair": "Cr–Cr", "distance_Å": 3.06, "neighbours": 2, "spins": "parallel", "J_meV": -11.9}, {"pair": "Cr–Cr", "distance_Å": 5.31, "neighbours": 4, "spins": "parallel", "J_meV": 0.7}, {"pair": "Cr–Cr", "distance_Å": 5.31, "neighbours": 2, "spins": "opposed", "J_meV": 0.1}, {"pair": "Cr–Cr", "distance_Å": 6.05, "neighbours": 6, "spins": "67% opposed", "J_meV": -1.5}, {"pair": "Cr–Cr", "distance_Å": 6.13, "neighbours": 6, "spins": "67% opposed", "J_meV": -1.7}]}, "structure": {"cell": {"a": 3.064, "c": 14.709}, "sites": [["Sc", "3a", 0, 0, 0], ["Cr", "3b", 0, 0, 0.5], ["N", "6c", 0, 0, 0.2449]], "relaxed_in": "r²SCAN", "starting_structure": "a calculated one from the Alexandria database"}, "ground_state": {"method": "r²SCAN", "program": "dft", "energy_above_hull_meV_per_atom": 0, "magnetic_order": "antiferromagnetic"}, "notes_on_the_results": {"notes": ["In this calculation it is an insulator.", "All of one atom's couplings add up to: Cr +88.5 meV. In such a sum each counts as positive where it favours this order. The model fades them out between 7 and 14 Å, and each sum is of the faded ones, though the chief couplings are given whole. Pairs that the crystal's symmetry relates have different couplings in this order, which no Heisenberg model on a rigid lattice would give. One cause may be that the order strains the cell, so that the pairs' lengths differ from those listed by up to 0.07 Å. The couplings are therefore averaged for all but the magnons, and then add up to: Cr +49.0 meV. In the model, parallel spins lie 95 meV per spin above this order, with the structure held.", "Cooled in UppASD, the model ends in a spiral or canted state, 11 meV per spin below this order. That gain is 31.6% of the cooled state's energy. In that state the Cr–Cr pairs at 3.06 Å that are parallel in this order have a mean cosine of −0.45, and the Cr–Cr pairs at 3.06 Å that are opposed in this order have a mean cosine of −0.52.", "In a classical Monte Carlo (UppASD) the cooled state orders at 99 K, against 277 K in mean field. Since that state isn't the collinear order that was calculated, neither of its temperatures is given as a value. Couplings from small turns may not hold so far from the calculated order, so they suggest only that turning some spins would lower it. In two directions or three the order has next to no stiffness against a slow twist, since its couplings are weak there, or cancel. The Monte Carlo's figure then rests on what little holds the order together, and on the shape of the sample that was simulated, so it isn't given as a value. Whether and where the real crystal orders would also depend on quantum fluctuations and on the anisotropy, which is left out.", "The response is on a k-mesh of 126 points, with a smearing of 0.05 eV.", "For Cr, Mn, Fe and Ni, r²SCAN's couplings are usually too strong (judging by Alaei et al., arXiv:2504.15764). Classical spins order too low, which partly hides that in the temperature.", "The remaining notes are on the crystal's structure and ground state.", "A non-collinear magnetic order, of which none was calculated, is likely to be lower.", "In its magnetic order, a distortion shifts atoms by up to 0.04 Å, which is averaged out in the structure that is given.", "Without a U, the gap in r²SCAN of a compound with moments on an open d shell can be several times too narrow."]}, "run_times": {"this_property": ["r²SCAN single point (16 atoms, 5×5×5 k-mesh, spin-polarised, light settings): 6 s on 16 vCPUs (AMD EPYC).", "r²SCAN single point with exchange couplings (16 atoms, 126 k-points, spin-polarised): 5.3 min on 16 vCPUs (Intel Xeon).", "UppASD, classical Heisenberg Monte Carlo temperature scan with the model's ground state and spin waves (4 spins and 592 couplings per cell, supercells of some thousands of spins): 4.0 min on 2 vCPUs (AMD EPYC).", "Together these used 95 vCPU-minutes."]}}